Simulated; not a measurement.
{"formula": "Ti3V2As3", "space_group": "P6_3/mcm", "property": "Bader charges", "method": {"name": "r²SCAN, with Bader's analysis of the density", "program": "our DFT code", "known_error": "In our tests on over 100 crystals, our DFT code's and VASP's mean charges of an element differed by 0.01 e in the median, and by about 0.3 e at most, in perchlorates, where our DFT code's match a calculation with all the electrons."}, "notes": ["A Bader charge is not an oxidation state: in a salt it's usually smaller, and in an alloy it also counts how the atoms share the space.", "Our own script averages the atoms' charges, and gives any maximum of the density on a bond between two like atoms of a non-metal or metalloid to those atoms.", "Electrons between the atoms, as in an electride, count as an atom's unless the density has a maximum there."], "caution": "The crystal's structure or ground state is in some doubt; see the notes after the results.", "values": {"mean_charges_e": {"Ti": 1.17, "V": 0.76, "As": -1.68}, "mean_basin_volumes_Å3": {"Ti": 11.8, "V": 10.8, "As": 20.8}}, "structure": {"cell": {"a": 7.397, "c": 5.046}, "sites": [["Ti", "6g", 0.258, 0, 0.25], ["V", "4d", "1/3", "2/3", 0], ["As", "6g", 0.6145, 0, 0.25]], "relaxed_in": "r²SCAN", "starting_structure": "a calculated one from the Alexandria database"}, "ground_state": {"method": "r²SCAN", "program": "our DFT code", "energy_above_hull_meV_per_atom": 111, "magnetic_order": "ferrimagnetic", "kind_of_order_is_decided_in_this_method": false}, "notes_on_the_results": {"notes": ["The remaining notes are on the crystal's structure and ground state.", "The magnetic order is undecided, since the lowest states are too close to rank with confidence. DFT often gives a metal weak moments that the real one lacks, so this one's may not be real."]}, "run_times": {"this_property": ["Our DFT code, r²SCAN single point with Bader charges (16 atoms, 490 k-points, spin-polarised): 55 s on 16 vCPUs (Intel Xeon)."]}}